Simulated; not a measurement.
{"material": "amorphous SiO₂/largely crystalline HfO₂ with an oxide layer of 75% Ga and 25% Sm", "family": "dipole layers between amorphous silica and largely crystalline hafnia", "design": {"dopant": "Ga", "codopant": "Sm", "share": 25}, "added_cations_1e14_per_cm2": {"Ga": 5.44, "Sm": 1.81}, "method": "Learned potentials made this structure. NEP89 quenched the two films, and PET-MAD relaxed them, and then, with every mass set to 25 u, melted the middle of the stack at 5000 K, held it at 3200 K for 4.5 ps, cooled it to 1400 K in 9 ps and then to 100 K, and relaxed it. r²SCAN in our DFT code at 500 eV (PAW, Γ point, dipole correction) then relaxed it for up to 12 steps, towards 0.12 eV/Å. Atoms tagged 0 stayed where the potentials put them, and those tagged 2 moved as one body. The undoped stacks' and crystalline oxides' values were calculated beforehand in our DFT code, with the same PAW files. A threshold shift is the vacuum step of a blank, which is the same stack with a layer of HfO₂, less this stack's. The learned potential is poor for open 4f shells, so it melted Y in place of Sm, and only the DFT relaxation tells the two apart. There Sm is trivalent, with its 4f electrons held in the core, so their levels are left out of the gap.", "check_against_measurements": "This method missed its check: for six elements, differences between mean shifts were 0.32 V off, where 0.25 was allowed and predicting no change gives 0.44. That supports a large change's direction, and not its size. The other quantities are unchecked. No measured shift was compared for Ga. No measured shift was compared for Sm.", "limits": "There is no silicon channel, gate metal or fixed charge, and the layer was put at the interface by hand. The potentials have no explicit long-range electrostatics. PET-MAD's energies favour large dipoles more than r²SCAN's do, so it probably exaggerates differences between layers. The slab's free faces can set its gap. The melt's height is fixed by an assumed volume for each oxide, which the added thickness mostly repeats.", "note": "This is one small glass. Its step scatters from glass to glass by 0.6 to 1.2 V, depending on the layer, so only the mean of many is a prediction. A state's shares are as our DFT code divides it among the atoms, and another division would give other shares.", "caution": "Some of these results are doubtful; see the notes after them.", "zero_of_the_shifts": "The blank only adds HfO₂ to HfO₂, which should shift nothing, yet its vacuum step lies 0.26 ± 0.05 V from that of the stack with no layer, for an unknown cause. So the zero of these shifts is unsure by about that much, and those from the blank were mostly more negative than the measured ones. This layer's mean shift is negative from the blank and positive from the stack with no layer, so the calculation doesn't show which way it moves a threshold.", "threshold_shift_of_all_cells_V": {"mean": -0.118, "standard_error": 0.086, "cells": 127, "mean_from_the_stack_with_no_layer": 0.145}, "r2SCAN": {"vacuum_step_hafnia_less_silica_eV": -0.657, "slab_gap_eV": 4.258, "highest_filled_state_shares": {"O": 0.95, "Si": 0.0, "Hf": 0.03, "Ga": 0.02, "Sm": 0.0}, "lowest_empty_state_shares": {"O": 0.62, "Si": 0.1, "Hf": 0.04, "Ga": 0.2, "Sm": 0.03}, "threshold_shift_V": -0.97, "largest_force_left_eV_per_angstrom": 0.092, "dopants": {"Ga": {"effective_coordination_number": 3.97, "oxygen_bond_angstrom": 1.856, "share_of_its_oxygens_on_Si": 0.53, "share_of_its_oxygens_on_Hf": 0.24}, "Sm": {"effective_coordination_number": 5.75, "oxygen_bond_angstrom": 2.364, "share_of_its_oxygens_on_Si": 0.55, "share_of_its_oxygens_on_Hf": 0.45}}, "Si_O_Si_bridges": 41, "oxygens_on_one_Si": 14, "O_O_bonds": 0}, "structure_from_the_learned_potentials": {"cell_angstrom": [10.5, 10.5, 29.0], "elements": "O O O Si O Si Si Si O O O O O O Si O Si Si O O O O O O Si O Si O O Si Si Si O Si O O O Si Si O O O O O O O O Si O O O Si O Si O O O O O O Si O Si O Si O Si O Si O Si O O O O O O O Hf O O O O O O Hf Hf Hf O Hf O Hf O O Hf O O O O O O O O O O Hf O O Hf O O O O Hf O Hf Hf O O O O Hf O Hf O O Hf O O O Hf Hf O O Hf Hf Hf Hf O Hf Hf O O Hf O O O Ga O Ga Ga Ga O O O Ga O Sm Sm O O Ga O O", "tags": "10100011111111100111100011000101010111110011101110101110000000100111000011211211212212221111122212121121122211221111222221211221111121222221222111111111111111111111", "positions_angstrom": [[7.306, 10.128, 14.967], [4.009, 0.845, 5.907], [5.016, 9.993, 12.44], [4.506, 9.771, 6.022], [3.148, 3.468, 6.374], [2.521, 4.906, 6.971], [4.49, 6.127, 9.168], [8.922, 2.995, 9.426], [2.453, 2.507, 15.323], [0.231, 6.326, 14.375], [8.302, 6.038, 15.184], [6.823, 8.224, 11.64], [3.554, 6.68, 10.365], [7.8, 5.995, 10.703], [4.837, 3.23, 11.823], [4.399, 2.02, 8.267], [7.486, 9.611, 6.214], [4.187, 1.937, 9.896], [2.762, 5.986, 14.524], [3.377, 0.608, 10.379], [7.544, 0.209, 12.014], [7.993, 0.663, 6.072], [10.472, 0.589, 6.457], [8.596, 8.468, 5.799], [7.918, 9.176, 16.216], [5.608, 5.007, 9.445], [9.773, 7.464, 6.355], [3.448, 8.718, 5.311], [9.188, 4.302, 8.484], [3.481, 10.331, 11.814], [3.411, 1.947, 6.97], [6.778, 4.76, 10.531], [0.634, 7.739, 5.466], [9.228, 6.13, 13.874], [2.069, 1.305, 7.628], [2.721, 0.579, 12.995], [1.705, 6.76, 12.295], [8.203, 7.451, 11.304], [1.626, 6.959, 13.912], [7.511, 3.4, 10.103], [2.666, 6.396, 6.263], [0.243, 10.16, 8.852], [9.139, 8.339, 10.295], [3.568, 3.277, 10.72], [10.069, 10.192, 13.709], [9.349, 5.873, 6.282], [5.897, 9.902, 9.923], [2.323, 7.509, 11.013], [1.185, 7.833, 9.932], [8.902, 1.745, 8.35], [5.467, 1.95, 10.964], [9.834, 4.478, 6.996], [2.883, 8.887, 11.577], [4.006, 6.219, 15.497], [9.911, 2.772, 10.693], [1.863, 9.152, 7.151], [10.144, 7.732, 7.932], [6.03, 9.548, 5.441], [9.42, 3.087, 6.191], [0.948, 4.583, 7.145], [9.185, 1.55, 6.75], [3.348, 5.159, 8.328], [6.377, 9.783, 11.477], [7.209, 9.273, 7.776], [2.166, 7.961, 6.037], [4.247, 2.978, 13.318], [10.404, 8.576, 9.281], [5.926, 4.425, 11.899], [1.078, 0.036, 7.512], [4.611, 9.432, 7.62], [5.838, 8.989, 8.574], [5.655, 7.423, 8.963], [6.659, 3.97, 15.581], [6.169, 6.023, 17.827], [1.71, 4.341, 23.637], [4.127, 4.899, 16.472], [0.989, 7.83, 20.003], [4.148, 0.832, 23.687], [9.839, 0.877, 18.159], [8.618, 2.515, 17.954], [1.745, 2.594, 21.68], [0.708, 2.563, 17.971], [1.708, 0.841, 23.633], [6.961, 7.835, 23.637], [0.525, 0.843, 19.952], [5.586, 4.335, 22.163], [0.338, 4.338, 22.161], [8.254, 6.084, 23.261], [0.51, 4.245, 20.002], [7.244, 2.595, 19.454], [5.86, 9.679, 18.22], [1.734, 5.987, 19.518], [8.332, 7.856, 19.475], [4.151, 4.334, 23.687], [5.586, 0.833, 22.164], [9.399, 0.837, 23.689], [8.296, 10.02, 17.565], [1.747, 9.586, 21.679], [6.646, 8.152, 16.342], [9.402, 4.336, 23.687], [10.362, 1.012, 16.024], [0.708, 9.829, 17.744], [9.718, 2.589, 21.871], [3.047, 0.845, 19.755], [8.374, 4.591, 19.294], [8.252, 9.584, 23.263], [9.722, 9.589, 21.873], [4.469, 2.584, 21.874], [7.34, 9.608, 19.56], [3.458, 2.65, 17.984], [6.996, 6.086, 21.678], [9.72, 6.086, 21.868], [3.032, 4.284, 19.863], [4.502, 4.43, 18.521], [5.778, 7.757, 20.008], [9.968, 4.179, 18.08], [8.251, 2.586, 23.264], [4.471, 9.583, 21.871], [6.997, 9.58, 21.68], [6.961, 4.338, 23.634], [1.71, 7.834, 23.631], [4.556, 0.79, 18.396], [1.747, 6.082, 21.675], [0.362, 9.621, 15.377], [3.427, 9.272, 18.476], [4.471, 6.084, 21.871], [0.335, 0.839, 22.164], [5.846, 0.952, 20.014], [4.645, 0.576, 16.215], [5.882, 4.375, 20.025], [1.732, 9.648, 19.462], [1.992, 2.562, 19.547], [9.402, 7.834, 23.684], [8.399, 0.803, 19.751], [0.338, 7.835, 22.159], [5.589, 7.833, 22.164], [3.002, 6.083, 23.259], [3.001, 2.585, 23.262], [4.151, 7.833, 23.688], [7.274, 6.224, 19.628], [3.002, 9.582, 23.261], [6.994, 2.584, 21.681], [6.958, 0.834, 23.634], [4.834, 7.891, 18.143], [3.966, 7.684, 16.259], [8.987, 4.623, 13.24], [5.386, 6.386, 14.672], [9.712, 3.039, 12.465], [9.848, 3.845, 15.944], [0.622, 2.595, 15.478], [6.653, 5.9, 15.925], [8.306, 3.702, 14.882], [0.656, 5.747, 17.896], [8.512, 2.225, 13.704], [1.793, 8.451, 14.517], [2.488, 2.296, 13.479], [5.828, 2.644, 18.004], [5.131, 9.336, 15.055], [4.648, 2.771, 15.778], [9.31, 8.517, 15.766], [0.74, 2.844, 13.467], [8.413, 0.368, 13.6], [3.584, 6.397, 18.751], [8.936, 7.228, 12.728]]}, "structure_after_r2SCAN": {"cell_angstrom": [10.5, 10.5, 29.0], "elements": "O O O Si O Si Si Si O O O O O O Si O Si Si O O O O O O Si O Si O O Si Si Si O Si O O O Si Si O O O O O O O O Si O O O Si O Si O O O O O O Si O Si O Si O Si O Si O Si O O O O O O O Hf O O O O O O Hf Hf Hf O Hf O Hf O O Hf O O O O O O O O O O Hf O O Hf O O O O Hf O Hf Hf O O O O Hf O Hf O O Hf O O O Hf Hf O O Hf Hf Hf Hf O Hf Hf O O Hf O O O Ga O Ga Ga Ga O O O Ga O Sm Sm O O Ga O O", "tags": "10100011111111100111100011000101010111110011101110101110000000100111000011211211212212221111122212121121122211221111222221211221111121222221222111111111111111111111", "positions_angstrom": [[7.465, 10.028, 14.71], [4.009, 0.845, 5.907], [5.157, 10.037, 12.346], [4.506, 9.771, 6.022], [3.148, 3.468, 6.374], [2.521, 4.906, 6.971], [4.543, 6.084, 9.139], [8.974, 2.985, 9.417], [2.564, 2.328, 15.187], [0.382, 6.226, 14.275], [8.49, 5.931, 15.132], [6.922, 8.243, 11.611], [3.628, 6.57, 10.368], [7.846, 6.015, 10.633], [4.864, 3.27, 11.714], [4.399, 2.02, 8.267], [7.486, 9.611, 6.214], [4.2, 1.927, 9.874], [2.93, 5.87, 14.208], [3.426, 0.575, 10.338], [7.713, 0.224, 11.822], [7.993, 0.663, 6.072], [10.472, 0.589, 6.457], [8.596, 8.468, 5.799], [8.055, 9.061, 15.942], [5.703, 4.98, 9.324], [9.773, 7.464, 6.355], [3.448, 8.718, 5.311], [9.188, 4.302, 8.484], [3.595, 10.273, 11.749], [3.411, 1.947, 6.97], [6.838, 4.772, 10.47], [0.634, 7.739, 5.466], [9.371, 6.05, 13.802], [2.069, 1.305, 7.628], [2.843, 0.466, 12.963], [1.672, 6.743, 12.128], [8.289, 7.431, 11.291], [1.745, 6.864, 13.747], [7.602, 3.396, 10.162], [2.666, 6.396, 6.263], [0.243, 10.16, 8.852], [9.266, 8.305, 10.32], [3.563, 3.27, 10.653], [10.267, 10.077, 13.452], [9.349, 5.873, 6.282], [5.93, 9.918, 9.885], [2.417, 7.48, 10.922], [1.35, 7.894, 9.8], [8.902, 1.745, 8.35], [5.516, 1.993, 10.874], [9.834, 4.478, 6.996], [3.11, 8.786, 11.519], [4.146, 6.069, 15.228], [10.058, 2.75, 10.58], [1.863, 9.152, 7.151], [10.144, 7.732, 7.932], [6.03, 9.548, 5.441], [9.42, 3.087, 6.191], [0.948, 4.583, 7.145], [9.185, 1.55, 6.75], [3.348, 5.159, 8.328], [6.512, 9.803, 11.393], [7.209, 9.273, 7.776], [2.166, 7.961, 6.037], [4.303, 2.941, 13.188], [10.479, 8.572, 9.269], [5.915, 4.488, 11.797], [1.078, 0.036, 7.512], [4.611, 9.432, 7.62], [5.838, 8.989, 8.574], [5.655, 7.423, 8.963], [6.804, 3.897, 15.333], [6.28, 5.908, 17.568], [1.86, 4.222, 23.336], [4.23, 4.777, 16.221], [1.117, 7.715, 19.706], [4.299, 0.713, 23.386], [9.946, 0.77, 17.878], [8.76, 2.419, 17.688], [1.895, 2.476, 21.38], [0.851, 2.452, 17.642], [1.859, 0.722, 23.333], [7.112, 7.717, 23.337], [0.651, 0.731, 19.646], [5.737, 4.217, 21.863], [0.488, 4.219, 21.861], [8.405, 5.966, 22.961], [0.649, 4.118, 19.699], [7.373, 2.486, 19.166], [5.989, 9.544, 17.951], [1.88, 5.879, 19.228], [8.468, 7.741, 19.147], [4.302, 4.215, 23.387], [5.736, 0.715, 21.864], [9.549, 0.718, 23.389], [8.422, 9.901, 17.296], [1.897, 9.467, 21.379], [6.798, 8.021, 16.071], [9.552, 4.217, 23.386], [10.387, 0.898, 15.75], [0.857, 9.741, 17.424], [9.868, 2.47, 21.571], [3.161, 0.711, 19.487], [8.513, 4.498, 19.01], [8.403, 9.465, 22.962], [9.873, 9.47, 21.573], [4.62, 2.465, 21.573], [7.478, 9.491, 19.268], [3.611, 2.521, 17.752], [7.147, 5.968, 21.377], [9.871, 5.968, 21.567], [3.16, 4.168, 19.595], [4.628, 4.317, 18.265], [5.921, 7.634, 19.725], [10.112, 4.1, 17.82], [8.402, 2.467, 22.964], [4.621, 9.464, 21.571], [7.148, 9.462, 21.38], [7.111, 4.219, 23.333], [1.861, 7.716, 23.33], [4.672, 0.631, 18.152], [1.898, 5.964, 21.374], [0.524, 9.523, 15.161], [3.552, 9.138, 18.217], [4.622, 5.965, 21.57], [0.486, 0.721, 21.863], [5.989, 0.829, 19.728], [4.725, 0.382, 16.014], [6.029, 4.246, 19.734], [1.851, 9.531, 19.164], [2.129, 2.444, 19.246], [9.553, 7.716, 23.383], [8.531, 0.691, 19.471], [0.488, 7.716, 21.858], [5.74, 7.715, 21.864], [3.152, 5.964, 22.959], [3.151, 2.467, 22.962], [4.301, 7.714, 23.387], [7.413, 6.119, 19.341], [3.153, 9.464, 22.961], [7.145, 2.466, 21.38], [7.108, 0.716, 23.333], [4.965, 7.764, 17.874], [4.084, 7.508, 16.016], [9.11, 4.583, 13.093], [5.532, 6.258, 14.417], [9.862, 3.01, 12.342], [9.995, 3.76, 15.728], [0.762, 2.476, 15.382], [6.787, 5.812, 15.697], [8.456, 3.592, 14.709], [0.831, 5.634, 17.597], [8.661, 2.146, 13.522], [1.978, 8.348, 14.339], [2.572, 2.207, 13.353], [5.98, 2.505, 17.718], [5.202, 9.18, 14.733], [4.844, 2.606, 15.548], [9.464, 8.422, 15.503], [0.872, 2.802, 13.329], [8.626, 0.294, 13.406], [3.728, 6.279, 18.506], [9.006, 7.178, 12.706]]}, "notes_on_the_results": {"known_limit": "Where our DFT code holds a lanthanide's 4f shell in the core, it uses pslibrary's PAW files with an added f projector. That projector was set by agreement with VASP, so a repeat in VASP isn't wholly independent. "}, "run_times": ["melt and quench of 2 cells with the learned potential PET-MAD, 64 runs (164 atoms): 2,119 to 5,181 s each on 4 vCPUs (AMD EPYC, Intel Xeon).", "r²SCAN relaxation in our DFT code, 128 runs (164 atoms): 123 to 855 s each on 16 vCPUs (AMD EPYC, Intel Xeon).", "HSE06 single point in our DFT code, 4 runs (164 atoms): 440 to 937 s each on 16 vCPUs (AMD EPYC, Intel Xeon)."]}